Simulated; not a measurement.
{"formula": "Ba2Pt4CuSb3", "space_group": "P-4m2", "property": "electric field gradients and quadrupole couplings", "method": {"name": "r²SCAN", "program": "dft", "known_error": "These runs use's own PAW data, which differ from the ground state's."}, "notes": ["The gradients are for atoms at rest. Vzz is the tensor's principal value of largest size. A coupling is the size of eQVzz/h, for the isotope's tabulated quadrupole moment Q (Stone, IAEA, INDC(NDS)-0833, 2021). A site's number counts its element's sites in the structure's order.", "Spin–orbit coupling is left out, which can move the gradients at and beside Pt and Sb. In our tests it moved some heavy elements' by next to nothing, and Bi's in Bi₂Se₃ by over half."], "caution": "Some of these results are doubtful; see the notes after them.", "structure": {"cell": {"a": 4.69, "c": 10.516}, "sites": [["Ba", "2g", 0, 0.5, 0.2563], ["Pt", "1a", 0, 0, 0], ["Pt", "1b", 0.5, 0.5, 0], ["Pt", "2g", 0, 0.5, 0.6163], ["Cu", "1c", 0.5, 0.5, 0.5], ["Sb", "1d", 0, 0, 0.5], ["Sb", "2g", 0, 0.5, 0.8721]], "relaxed_in": "r²SCAN", "starting_structure": "a calculated one from the Alexandria database"}, "values": {"sites": {"Ba": {"Vzz_1e21_V_per_m2": 1.6, "asymmetry": 0.51, "isotope": "137Ba", "quadrupole_coupling_size_MHz": 9.14, "highest_NQR_line_MHz": 4.77}, "Pt1": {"Vzz_1e21_V_per_m2": 4.08, "asymmetry": 0.0, "Vzz_axis": "along c"}, "Pt2": {"Vzz_1e21_V_per_m2": 2.52, "asymmetry": 0.0, "Vzz_axis": "along c"}, "Pt3": {"Vzz_1e21_V_per_m2": 18.6, "asymmetry": 0.63, "Vzz_axis": "at right angles to c"}, "Cu": {"Vzz_1e21_V_per_m2": 2.14, "asymmetry": 0.0, "isotope": "63Cu", "quadrupole_coupling_size_MHz": 11.4, "highest_NQR_line_MHz": 5.68}, "Sb1": {"Vzz_1e21_V_per_m2": -5.84, "asymmetry": 0.0, "isotope": "121Sb", "quadrupole_coupling_size_MHz": 76.6, "highest_NQR_line_MHz": 23.0}, "Sb2": {"Vzz_1e21_V_per_m2": -1.15, "asymmetry": 0.85, "isotope": "121Sb", "quadrupole_coupling_size_MHz": 15.1, "highest_NQR_line_MHz": 4.1}}}, "ground_state": {"method": "r²SCAN", "program": "dft", "energy_above_hull_meV_per_atom": 26, "magnetic_order": "none"}, "notes_on_the_results": {"notes": ["At Pt2, a coarser mesh of k-points changes the gradient by 5%.", "By Löwdin's projections in the DFT code, Pt1's d orbitals hold 9.13 electrons, and dxy + dx²−y² − (dxz + dyz)/2 − dz² is −0.01, with z along the axis of Vzz; Pt2's d orbitals hold 9.13 electrons, and dxy + dx²−y² − (dxz + dyz)/2 − dz² is +0.03, with z along the axis of Vzz; Pt3's d orbitals hold 9.15 electrons, and dxy + dx²−y² − (dxz + dyz)/2 − dz² is −0.09, with z along the axis of Vzz. These counts move charge from anions to cations, so they compare only between sites with like neighbours, and to about 0.03 electron. A positive imbalance makes Vzz more positive, but uneven p orbitals, which aren't counted, often outweigh it.", "The gradient at Pt1, Pt2 and Pt3 is what is left of large parts that cancel.", "At Ba, Cu, Sb1 and Sb2, a coarser mesh of k-points may change the gradient by up to a quarter, or by 0.04 × 10²¹ V/m² where it is small.", "We haven't compared a gradient at Pt1, Pt2 and Pt3 with measurement, so the known error doesn't cover it.", "Where the asymmetry is near 1, Vzz's sign and axis say little."]}, "run_times": {"this_property": ["r²SCAN single point with electric field gradients (10 atoms, 1,690 k-points): 3.2 min on 4 vCPUs (Intel Xeon).", "r²SCAN single point with electric field gradients on a coarser k-mesh as a check (10 atoms, 784 k-points): 93 s on 4 vCPUs (Intel Xeon).", "r²SCAN single point (10 atoms, 384 k-points): 50 s on 4 vCPUs (AMD EPYC).", "Together these used 22 vCPU-minutes."]}}